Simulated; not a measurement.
{"formula": "CsMn2GeCl8", "space_group": "P-3", "property": "effective masses", "method": {"name": "r²SCAN+U+rVV10 without spin–orbit coupling or phonons, as the bare bands' conductivity masses, averaged over each edge's carriers at 300 K", "program": "The DFT code and BoltzTraP2 26.3.1"}, "notes": ["A carrier's mass is the harmonic mean over directions.", "The distance to the next band is the least at one k-point, among the states within 0.1 eV of the edge.", "A density-of-states mass is that of one band with both spins which would hold as many carriers.", "The moments are held in their order, which a real crystal may have lost at 300 K. Another order, even of nearly the same energy, can halve or double a heavy mass.", "These masses can depend strongly on the U, and with the same U two codes differed by a quarter in one of our tests. Real carriers in such a crystal may hop as small polarons, which are left out.", "Coordinates of k are in the reciprocal axes of the conventional cell.", "The remaining notes are on the crystal's structure and ground state.", "In our tests on five chlorides and bromides, the gap in r²SCAN with a U was up to 1.5 eV too narrow.", "r²SCAN+U+rVV10 can choose the wrong magnetic order, or give one to a crystal that really has none."], "caution": "Some of these results are doubtful; see the notes after them.", "values": {"electron_mass_mₑ": 0.87, "electron_masses_by_direction_mₑ": {"in the ab plane": 1.2, "along c": 0.55}, "electron_density_of_states_mass_mₑ": 0.5, "effective_density_of_conduction_states_at_300_K_per_cm3": 8.9e+18, "conduction_bottom_at": "Γ", "distance_to_the_next_conduction_band_of_its_spin_eV": 3.77, "distance_to_the_conduction_bottom_of_the_other_spin_eV": 3.02, "hole_mass_mₑ": 13, "hole_masses_by_direction_mₑ": {"in the ab plane": 16, "along c": 9.1}, "hole_density_of_states_mass_mₑ": 11, "effective_density_of_valence_states_at_300_K_per_cm3": 8.6e+20, "valence_top_at": "near k = (0.2, 0, 0.5)", "distance_to_the_next_valence_band_of_its_spin_eV": 0.9, "distance_to_the_valence_top_of_the_other_spin_eV": 0.58}, "structure": {"cell": {"a": 6.348, "c": 9.088}, "sites": [["Cs", "1a", 0, 0, 0], ["Mn", "2d", "1/3", "2/3", 0.266], ["Ge", "1b", 0, 0, 0.5], ["Cl", "2d", "1/3", "2/3", 0.0142], ["Cl", "6g", -0.0249, 0.3027, 0.341]], "relaxed_in": "r²SCAN+U+rVV10 (U = 1.7 eV on Mn)", "starting_structure": "a calculated one from the Alexandria database"}, "ground_state": {"method": "r²SCAN+U+rVV10", "program": "dft", "energy_above_hull_meV_per_atom": 138, "magnetic_order": "ferromagnetic", "kind_of_order_is_decided_in_this_method": false}, "notes_on_the_results": {"notes": ["The gap of these bands, 0.49 eV, is well under HSE06's, 1.02, so their edges may be other states than the real ones, or have other shapes.", "The real crystal may be a metal, without these band edges.", "The remaining notes are on the crystal's structure and ground state.", "The magnetic order is undecided, since the lowest states are too close to rank with confidence.", "The gap depends on the order: in r²SCAN+U+rVV10 and on the same k-points, another state, with opposed spins and no net moment, has a gap that is 0.18 eV wider."], "on_the_method": {"known_error": "We have no test on magnets or on bands as narrow as its holes', whose masses depend strongly on the functional and the U, and whose real carriers often hop as small polarons."}}, "run_times": {"this_property": ["r²SCAN+U+rVV10 single point with band energies, 7 runs (12 atoms, 150 k-points, spin-polarised): from 12 s (bands at 3 k-points) to 61 s (bands at 320 k-points) on 16 vCPUs (Intel Xeon), summing to 4.2 min.", "BoltzTraP2, band interpolation and Boltzmann transport (12 atoms, 2 bands, 347 irreducible k-points): 10 s on 4 vCPUs (AMD EPYC).", "Together these used 68 vCPU-minutes."]}}